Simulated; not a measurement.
{"formula": "Sr3BiAs", "space_group": "P2_1/c", "property": "refractive index and optical absorption", "method": {"name": "r²SCAN+rVV10 by independent particles, moved to HSE06's gap, without excitons, local fields, phonons or spin–orbit coupling", "program": "dft", "known_error": "In our tests on 54 crystals with direct gaps over 1.2 eV, it missed the refractive index measured below the gap by 3% on average, while Abbe numbers were about a quarter too high, and absorption near the edge was often only half the measured."}, "notes": ["If p, d or f levels of Bi form a band edge, spin–orbit coupling mixes them, which can shrink the spread between polarisations.", "The onsets share the error of HSE06's gap. In our tests on 56 compounds of Tl, Pb or Bi, HSE06 without spin–orbit coupling missed the measured gap by 0.5 eV on average, and was usually too wide.", "The remaining notes are on the crystal's structure and ground state.", "With spin–orbit coupling a gap in r²SCAN+rVV10 is usually too narrow, so it needn't be nearer the real one than the gap without."], "caution": "Some of these results are doubtful; see the notes after them.", "values": {"refractive_index_at_long_wavelengths": 3.04, "electronic_permittivity": 9.25, "refractive_index_at_589_nm": 3.46, "refractive_index_at_589_nm_by_polarisation": {"at 23° from c": 3.29, "along b": 3.39, "at 32° from a": 3.72}, "birefringence_at_long_wavelengths": 0.038, "birefringence_at_589_nm": 0.435, "abbe_number": null, "onset_of_direct_absorption_at_1_per_μm_eV": 1.14, "onset_above_band_gap_eV": 0.31, "onset_of_direct_absorption_at_10_per_μm_eV": 1.79, "direct_absorption_at_589_nm_per_μm": 27, "efficiency_of_an_ideal_solar_cell_0.5_μm_thick_by_direct_absorption_percent": 22.6}, "structure": {"cell": {"a": 9.37, "b": 8.624, "c": 9.005, "beta": 99.28}, "sites": [["Sr", "4e", 0.0515, 0.0045, 0.2193], ["Sr", "4e", 0.2635, 0.1132, 0.5824], ["Sr", "4e", 0.3693, 0.7042, 0.4805], ["Bi", "4e", 0.4118, 0.0652, 0.2637], ["As", "4e", 0.059, 0.7172, 0.012]], "relaxed_in": "r²SCAN+rVV10", "starting_structure": "a calculated one from the Alexandria database"}, "ground_state": {"method": "r²SCAN+rVV10", "program": "dft", "energy_above_hull_meV_per_atom": 37, "magnetic_order": "none"}, "notes_on_the_results": {"notes": ["Every transition is moved up by 0.13 eV, which makes the least direct gap 0.85 eV, as in HSE06. That is also its band gap, to within 0.02 eV.", "The transition across r²SCAN+rVV10's least direct gap, at Γ, is allowed: its Kane energy 2|p|²/m is 1.04 eV, as a mean over polarisations.", "Some polarisation reaches 1 per μm at 0.90 eV, and at 1.39 eV all of them do, a spread of 0.49 eV. The first polarisation lies along b and the last at 22° from a, 90° apart.", "Up to 8 eV, the mean ε₂, smoothed by 0.1 eV, has a peak of 9.8 at 2.8 eV.", "Light of 589 nm lies above the direct gap, so the index there is the real part of a complex one, which we haven't tested and which can change fast with the wavelength. The mean index doesn't rise from 656 nm to 486, where it is 3.94 and 3.23, so it has no Abbe number.", "Sunlight (AM1.5G) offers 52.6 mA/cm² above the band gap of 0.84 eV, of which a film 500 nm thick on a mirror, with no reflection at its front, absorbs 44.8. With only the radiative loss of a perfect absorber with that gap, a film's efficiency would be 22.6%.", "Spin–orbit coupling, which is left out, narrows the least direct gap by 0.15 eV, and may move the onsets by as much.", "The remaining notes are on the crystal's structure and ground state.", "The crystal lies 37 meV per atom above another structure of this formula, one built by analogy with a form of Ca₃BiAs, in space group Pmmn.", "Spin–orbit coupling narrows the gap in r²SCAN+rVV10 little, if at all. In our tests on such compounds of Pb, Bi or Po, that gap was typically 20 to 30% narrower than HSE06's, which may itself be too wide."]}, "run_times": {"this_property": ["HSE06 single point with band energies (20 atoms, 18 k-points, bands at 8 k-points): 42 s on 32 vCPUs (AMD EPYC).", "r²SCAN+rVV10 single point with independent-particle optics (20 atoms, 54 k-points, 302 bands, k·p interpolation between the k-points): 84 s on 16 vCPUs (AMD EPYC).", "r²SCAN+rVV10 single point with independent-particle optics (20 atoms, 54 k-points, 1 k-point for the optics, 94 empty bands): 44 s on 16 vCPUs (AMD EPYC).", "Together these used 57 vCPU-minutes."]}}